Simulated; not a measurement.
{"formula": "Ca3Cr2Si3O12", "space_group": "Ia-3d", "property": "relaxed structure and ground state", "method": {"name": "rVV10", "program": "VASP 6.6.1", "in_general": "The crystal is relaxed with density functional theory in VASP, a plane-wave PAW code, using rVV10, a nonlocal van der Waals functional, with spin. DFT starts from a learned potential's guess (PET-MAD or PET-OMat) where that lies near the starting structure, and from the starting structure too where the guess goes far. A few collinear magnetic orders are tried wherever a moment survives, and the relaxation keeps the starting symmetry unless such an order lowers it. All this is at 0 K, for perfectly ordered crystals, without zero-point energy, spin–orbit coupling or a Hubbard U. VASP gives the energies, forces and stresses, and our own optimiser moves the atoms and the cell, with the stress corrected for the finite cutoff.", "caveats": ["This functional's exchange is a GGA's, which makes a magnetic insulator's gap far too narrow, or closes it. In our test rev-vdW-DF2 gave NiCl₂ 1.0 eV, where HSE06 gave 4.2."]}, "notes": ["This functional's exchange is a GGA's, which makes a magnetic insulator's gap far too narrow, or closes it. In our test rev-vdW-DF2 gave NiCl₂ 1.0 eV, where HSE06 gave 4.2."], "values": {"volume_Å3_per_atom": 11.1, "density_g_per_cm3": 3.74, "formation_energy_eV_per_atom": -2.946, "band_gap_eV": 2.34, "least_direct_gap_eV": 2.37, "magnetic_order": "antiferromagnetic", "net_spin_moment_μB_per_formula_unit": 0.0, "largest_atomic_spin_moment_μB": 2.38}, "structure": {"cell": {"a": 12.109}, "sites": [["Ca", "24c", 0.125, 0, 0.25], ["Cr", "16a", 0, 0, 0], ["Si", "24d", 0.375, 0, 0.25], ["O", "96h", 0.0389, 0.0486, 0.6546]], "relaxed_in": "rVV10", "starting_structure": "a measured one from the Crystallography Open Database", "before_relaxation": {"space_group": "Ia-3d", "cell": {"a": 11.997}, "sites": [["Ca", "24c", 0.125, 0, 0.25], ["Cr", "16a", 0, 0, 0], ["Si", "24d", 0.375, 0, 0.25], ["O", "96h", 0.0392, 0.0477, 0.6543]]}}, "measured": ["Measured at an unlisted temperature: a = 11.997 Å (Andrut and Wildner, Physics and Chemistry of Minerals, 2002; COD 9007149). The relaxed volume is 2.8% larger. In the measured cell, the relaxed fractional coordinates put every atom within 0.02 Å of its measured place."], "notes_on_the_results": {"notes": ["Relaxed Ca₃Cr₂Si₃O₁₂: space group Ia-3d, 80 atoms in the primitive cell, 11.10 Å³ per atom, 3.74 g/cm³", "Neighbours: Ca has 8 O (4 at 2.37 and 4 at 2.51 Å). Cr has 6 O at 2.02 Å [CrO₆ octahedron]. Si has 4 O at 1.66 Å [SiO₄ tetrahedron, angles 102 to 113°]. O has 1 Si at 1.66 Å, 1 Cr at 2.02 Å (Si–O–Cr 133°) and 2 Ca at 2.37 and 2.51 Å. The shortest Ca–Si distance is 3.03 Å, Ca–Cr 3.38 Å, Cr–Si 3.38 Å, Ca–Ca 3.71 Å and Si–Si 3.71 Å.", "Formation energy: −2.946 eV per atom, from fcc Ca (space group Fm-3m), antiferromagnetic bcc Cr (space group Im-3m), Si (space group Fd-3m) and O₂ molecules.", "Magnetism: antiferromagnetic, with no net moment. Spins are opposed in all of the Cr–Cr pairs at 5.24 Å and in none at 6.05 Å. The spins form alternating (100) layers, 3.0 Å apart. The moments within atomic spheres, whose radii are about 0.4 of each atom's shortest bond and so grow with it, are Cr ±2.38 μB. A doubled cell would be over our limit of 80 atoms, so spins that are one cell apart were parallel in every start.", "This is the lowest state found from five collinear starts. On the structure relaxed from parallel spins, rougher runs with fewer k-points give the states these energies in meV per Cr, by the share of Cr–Cr pairs that are opposed: this order (all at 5.24 Å), −3.8; half at 5.24 Å, −0.8; parallel, 0; no moments, +1875. With the full k-points, and relaxed only where that promised a gain, this state lies 3.8 meV per Cr below parallel spins. Relaxing this order promised next to no gain, so its structure is the one to which the parallel start relaxed. In the list, the state at +1875 is a metal.", "Band gap (rVV10): 2.34 eV, indirect, from H to Γ. The least direct gap is 2.37 eV, at a point near k = (0.5, 0, 0). Here k is in the reciprocal axes of the conventional cell."]}, "run_times": {"this_calculation": ["The learned potential PET-OMat, first guess at the structure, which DFT may not use (80 atoms): 15 s on 4 vCPUs (Intel Xeon).", "VASP, rVV10 single point, 8 runs (80 atoms): from 5.2 min (2×2×2 k-mesh, light settings) to 16 min (3×3×3 k-mesh, spin-polarised) on 32 vCPUs, summing to 74 min.", "The learned potential PET-OMat, finite-difference Hessian to precondition DFT's relaxation (80 atoms): 10 s on 4 vCPUs (Intel Xeon).", "VASP, rVV10 relaxation (80 atoms, 2×2×2 k-mesh, spin-polarised, 3 steps): 24 min on 32 vCPUs (Intel Xeon).", "VASP, rVV10 single point with band energies (80 atoms, 3×3×3 k-mesh, bands at 23 k-points, spin-polarised): 82 min on 32 vCPUs (Intel Xeon).", "Together these used 96 vCPU-hours."]}}